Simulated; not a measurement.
{"step": "SiH4* + F* → SiH3* + HF*", "covered_by": "F*, 8 in the cell, or 7.8 a nm²", "face": "Ir(111)", "about": "Part of a network of reactions for the thermal atomic layer deposition of Ir on itself. The slab was cut from the crystal at rev-vdW-DF2's lattice (a = 3.859 Å), and is 11.1 Å thick, with its lowest 67% of atoms held. In rev-vdW-DF2's tests of this slab with Cl, CO and an adatom, a finer k-mesh than the energies' moved an energy of adsorption by up to 0.02 eV (1.0%), a wider cell (where the site was the same) by 0.05 eV (2.3%), and more held layers by 0.06 eV (2.9%), where the percentages are of those energies' mean size.", "method": "Plane-wave PAW DFT in our DFT code. rev-vdW-DF2 made the structures and vibrations, from starts that learned potentials proposed, and r²SCAN+rVV10, optB88-vdW and RPBE are single points on those structures. optB88-vdW is close kin to rev-vdW-DF2, so their agreement shows little. RPBE has no dispersion, so it binds large fragments too weakly, to the slab and to each other. A star marks what is adsorbed. Energies are electronic, with no zero-point energy unless they say so. PET-MAD ran with D3 dispersion. The slab is Ir96, with its lowest 64 atoms held, in a cell of 1.03 nm² by 32.5 Å, with a dipole correction. Its k-mesh is 2×2 shifted for structures and 3×3 shifted for energies, which are extrapolated from a Gaussian smearing of 0.2 eV. Each energy had a search for lower electronic states. rev-vdW-DF2's also tested for a magnet, and the other methods have spin only where it found one. In a bond or a structure the slab's atoms are marked (s) and the layer's (l), and z is from the slab's highest atom under the layer alone. Atoms count as bonded within 1.22 times the sum of their covalent radii plus 0.1 Å, and hollows of different stacking aren't told apart. Wavenumbers are with the slab held still, so by the reduced mass the stretch of a bond to one of its atoms is too low, by up to about half where that atom is much the lighter. The layer is held still too, so the stretch of a heavy atom's bond to one of its light atoms can be several times too low. The layer's copies are spectators, and whatever the equation names is added to them. Every structure has that same count, which stay whole on the slab but are arranged anew, and its energy is taken against the layer alone, as its own search arranged it, which needn't be the lowest way. What is added can squeeze the spectators into the rest of a small cell, which can cost more than on a wide face at this coverage. Only a metal atom that is added, bare or in a complex, may bond to spectators, and not if one of its ligands is their like. Any other bond to one counts as another species, and so as another step. Whether such a layer would form, or last at a process's temperature, isn't tested here. Each reactant and product is at its lowest found, in a cell of its own with the whole layer. But SiH4* was sought by landing the free molecule, so a lower form may lie behind a barrier. A path may pass through such a form, and the values still count from the given one.", "the_layer_alone_in_rev-vdW-DF2": {"copies_by_their_bonds": {"F to 1 Ir": 8}}, "search": "The learned potential PET-MAD began 36 scans and 80 guesses with the bonds half made, and refined the lowest.", "known_errors": ["Against 15 barriers of small molecules on Ru, Rh, Ir and NiAl, derived from measurements (three are those of functionals that match molecular beams, one of them RPBE), the mean absolute error was 0.41 eV (46% of the mean size) in rev-vdW-DF2, 0.50 (55%) in r²SCAN+rVV10, 0.35 (39%) in optB88-vdW and 0.16 (18%) in RPBE. On average rev-vdW-DF2 put the 7 from the gas 0.56 eV (77%) too low, the 5 splittings on the surface 0.29 eV (31%) too low and the 3 recombinations 0.28 eV (22%) too high. In rev-vdW-DF2, 29 differences between them of over 0.2 eV (0.87 on average) were 58% off, and 86% had the right sign. So rev-vdW-DF2 missed our pass mark (0.2 eV and 25%, with differences under 50% off and 85% right in sign). RPBE met it. Trends between faces are barely tested. No measured case had a halogen, a precursor or a large ligand, or was on Mo or a silicide.", "That check is of clean faces. Among spectators only two values were checked, water's binding among O on Ru and CO's barrier to burning among O on Rh (with 0.44 of a layer, against the measured 0.5), and the mean absolute error was 0.18 eV (20% of the mean size) in rev-vdW-DF2, 0.33 (37%) in r²SCAN+rVV10, 0.18 (21%) in optB88-vdW and 0.27 (30%) in RPBE. These are too few for a pass.", "A lower arrangement may exist. A fragment that is no step's reactant has seldom had such a start.", "Of 161 random states and tops on covered faces, a search twice as long from another seed found one lower by over 0.1 eV for 29 (18%), by 1.12 eV at most, and only a higher one for 25. It found one for 1 of the 2 that had none.", "In 14 random cases with no spin in the narrower cells, VASP's r²SCAN+rVV10 gave the saddles' heights over their two ends within 0.008 eV of this program's on average (1.0% of their mean size), and 0.04 eV at worst."], "outcome": "Its barrier is unknown, which doesn't show that the step is slow. The search with the potential found no path from these reactants to these products. That may mean that the layer leaves it no room or reacts with it, or only that the search failed.", "notes": ["SiH3* has no energy on this layer, as no state was found in which both stay whole, with no bond between them that would count as another species."], "doubts": ["Some of these results are doubtful; see the notes after them."], "notes_on_the_results": {"doubts": ["In rev-vdW-DF2 4 of 5 starts of SiH4* didn't stay as they were. The lowest of those became SiH* + 3 H*, 4.26 eV below the given state, which may be short-lived.", "On PET-MAD 52 of 56 starts of SiH4* broke up, so it may split where it reaches the slab, as most of those starts put it in a ready hole in the layer. Its state is only the lowest that stayed whole."]}, "run_times": ["a search for a fragment's layers with the learned potential PET-MAD (118 atoms): 2,085 s on 16 vCPUs (AMD EPYC).", "anneals by molecular dynamics, and relaxations with a learned potential, and not DFT (104 atoms): 139 s on one shared H100.", "relaxations with a learned potential, and not DFT (104 atoms): 1 s on one shared H100.", "rev-vdW-DF2 relaxation of a slab in our DFT code, 4 runs (104 atoms): 63 to 92 s each on 16 vCPUs (AMD EPYC).", "rev-vdW-DF2 single point on a slab in our DFT code, with a search for lower electronic states (104 atoms): 482 s on 16 vCPUs (AMD EPYC).", "a search for a fragment's poses with the learned potential PET-MAD (101 atoms): 198 s on 16 vCPUs (AMD EPYC).", "a search for a fragment's poses among spectators with the learned potential PET-MAD (109 atoms): 667 s on 16 vCPUs (AMD EPYC).", "a search for a step's saddles with the learned potential PET-MAD (110 atoms): 1,820 s on 16 vCPUs (Intel Xeon)."]}